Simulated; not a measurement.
{"formula": "Sn", "space_group": "P6/mmm", "property": "band gap", "method": {"name": "HSE06, without phonons or spin–orbit coupling", "program": "dft", "known_error": "In our tests HSE06 closed several narrow gaps, of up to 0.3 eV, and an optical one of 0.75 eV. A zero can also be false where the real crystal has a lower symmetry."}, "notes": ["The remaining notes are on the crystal's structure and ground state.", "r²SCAN puts grey tin, the reference for Sn, about 0.1 eV per atom too far below white tin, the metal (against the real difference in Mehl et al., arXiv:2010.07168). So a metal's formation energy can be about 0.1 eV too high for each Sn atom, as our fit to measured intermetallics also finds, with a wide scatter. That changes its energy above the hull only where elemental Sn is a competing phase."], "caution": "The crystal's structure or ground state is in some doubt; see the notes after the results.", "structure": {"cell": {"a": 3.241, "c": 3.025}, "sites": [["Sn", "1a", 0, 0, 0]], "relaxed_in": "r²SCAN", "starting_structure": "a calculated one from the Open Quantum Materials Database"}, "values": {"band_gap_eV": 0.0, "band_gap_with_spin_orbit_eV": null}, "measured": ["Measured on Sn (α (gray tin), Fd-3m): band gap 0.0 eV (zero-gap).", "Measured on Sn (α, Fd-3m): band gap 0.0 eV (0 K).", "Measured on Sn (α): band gap 0.0 eV (300 K, direct)."], "ground_state": {"method": "r²SCAN", "program": "dft", "energy_above_hull_meV_per_atom": 136, "band_gap_eV": 0.0, "band_gap_with_spin_orbit_eV": 0.0, "magnetic_order": "none"}, "notes_on_the_results": {"notes": ["HSE06 with spin–orbit coupling wasn't run, since so plain a metal would have no gap with it either.", "The remaining notes are on the crystal's structure and ground state.", "Another structure of this formula, a measured one (COD 9008568) in space group Fd-3m, lies 135 meV per atom below the crystal."]}, "run_times": {"this_property": ["HSE06 single point with band energies (1 atom, 9×9×9 k-mesh, bands at 4 k-points): 9 s on 16 vCPUs (AMD EPYC)."]}}